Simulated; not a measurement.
{"formula": "Bi7O4(PO4)4", "space_group": "P-1", "property": "relaxed structure and formation energy", "method": {"name": "r²SCAN", "program": "dft", "known_error": "On oxides and halides in our tests, it missed measured formation enthalpies by 0.07 eV per atom and volumes by 1% on average. Its competing phases and elements may have used any of our builds. Put on one zero, their energies agreed within 0.13 meV per atom in nine of ten, but about one magnetic run in fifty ended in another state."}, "notes": ["A learned potential took the relaxation's first steps, and DFT finished it. No distortion of lower symmetry was looked for, except any that an order of spins or orbitals brings, so the crystal may be unstable against one.", "The values with spin–orbit coupling rest on a further run, with no atom moved and the spins started along c. All the others leave it out. In our tests on four compounds of Pb, formation energies lay 0.12 eV per atom below measured enthalpies on average without the coupling, and 0.03 below with it.", "Without spin–orbit coupling, which lowers free atoms of Tl, Pb, Bi and Po, the cohesive energy is too high.", "A label such as Bi1 counts that element's sites, in the structure's order.", "The formation energy is relative to rhombohedral Bi, black P (measured enthalpies usually start from red P or else from white P, which lies higher) and O₂ molecules.", "Our list of phases has no other structure of this formula, so none was compared.", "Its gap is called direct or indirect in the zone of the magnetic cell, which is twice as large as the crystal's primitive cell and folds its bands.", "Its band edges weren't searched for again with spin–orbit coupling, so its gap with that may be too wide. Its two gaps alone don't show whether spin–orbit coupling has inverted the bands.", "With spin–orbit coupling a gap in r²SCAN is usually too narrow, unless the bands are inverted, so it needn't be nearer the real one than the gap without.", "r²SCAN can choose the wrong magnetic order, or give one to a crystal that really has none."], "caution": "Some of these results are doubtful; see the notes after them.", "values": {"formation_energy_eV_per_atom": -1.879, "energy_above_hull_meV_per_atom": 20, "cohesive_energy_eV_per_atom": 4.66, "band_gap_eV": 0.67, "gap_is_direct": false, "least_direct_gap_eV": 0.76, "density_g_per_cm3": 7.41, "volume_Å3_per_atom": 13.79, "magnetic_order": "antiferromagnetic", "kind_of_order_is_decided_in_this_method": true, "net_moment_μB_per_formula_unit": 0.0, "formation_energy_with_spin_orbit_eV_per_atom": -1.773, "band_gap_with_spin_orbit_eV": 0.44, "dimensions_of_bonding": 3, "is_polar": false, "nearest_neighbours_Å": {"P–O": 1.53, "Bi–O": 2.19}, "neighbours": {"Bi1": "8 O at 2.41 to 2.62 Å [distorted BiO₈ cube]", "Bi2": "6 O at 2.31 to 2.72 Å", "Bi3": "7 O at 2.19 to 2.98 Å [1 more O at 3.12 Å]", "Bi4": "8 O at 2.23 to 2.89 Å", "P1 and P2": "4 O at 1.53 to 1.57 Å", "O1, O4, O8 and O10": "1 P at 1.53 to 1.55 Å and 2 Bi (1 at 2.31 to 2.39 and 1 at 2.72 to 2.89 Å)", "O2, O5 and O7": "1 P at 1.54 to 1.55 Å and 2 Bi at 2.41 to 2.62 Å", "O3": "1 P at 1.57 Å and 3 Bi (1 at 2.43, 1 at 2.51 and 1 at 2.98 Å)", "O6 and O9": "4 Bi at 2.19 to 2.50 Å"}, "shortest_distances_of_other_pairs_Å": {"Bi–Bi": 3.43}, "lowest_mixture_of_other_formulas": [{"formula": "BiPO4", "space_group": "P2_1/c", "share_of_atoms": 0.516, "formation_energy_eV_per_atom": -2.089, "structure_is_from": "the Materials Project"}, {"formula": "Bi3O3(PO4)", "space_group": "C2/m", "share_of_atoms": 0.473, "formation_energy_eV_per_atom": -1.736, "structure_is_by_analogy": true}, {"formula": "Bi", "share_of_atoms": 0.011}], "energy_above_that_mixture_meV_per_atom": 20}, "structure": {"cell": {"a": 6.948, "b": 7.644, "c": 9.188, "alpha": 106.5, "beta": 95.97, "gamma": 110.35}, "sites": [["Bi", "1a", 0, 0, 0], ["Bi", "2i", 0.1708, 0.6944, 0.66], ["Bi", "2i", 0.3424, 0.1351, 0.5078], ["Bi", "2i", 0.4443, 0.8019, 0.087], ["P", "2i", 0.0525, 0.271, 0.7526], ["P", "2i", 0.3504, 0.3968, 0.2557], ["O", "2i", 0.0663, 0.8109, 0.4208], ["O", "2i", 0.0951, 0.817, 0.1486], ["O", "2i", 0.1369, 0.2504, 0.2711], ["O", "2i", 0.1373, 0.4995, 0.8144], ["O", "2i", 0.2318, 0.1952, 0.7559], ["O", "2i", 0.302, 0.9261, 0.9194], ["O", "2i", 0.3471, 0.321, 0.0809], ["O", "2i", 0.3599, 0.6089, 0.3104], ["O", "2i", 0.463, 0.986, 0.6422], ["O", "2i", 0.4677, 0.6168, 0.6438]], "relaxed_in": "r²SCAN", "before_relaxation": {"source": "a guess, made by putting other elements into another crystal's structure, and relaxing or resizing it with learned potentials", "space_group": "P-1", "cell": {"a": 7.001, "b": 7.662, "c": 9.235, "alpha": 107.28, "beta": 93.76, "gamma": 112.09}, "sites": [["Bi", "1a", 0, 0, 0], ["Bi", "2i", 0.1939, 0.692, 0.6741], ["Bi", "2i", 0.3323, 0.1264, 0.51], ["Bi", "2i", 0.4355, 0.7947, 0.0905], ["P", "2i", 0.0494, 0.265, 0.759], ["P", "2i", 0.3409, 0.3917, 0.2525], ["O", "2i", 0.0617, 0.7966, 0.4103], ["O", "2i", 0.1131, 0.8281, 0.1478], ["O", "2i", 0.1222, 0.2546, 0.2719], ["O", "2i", 0.1518, 0.4958, 0.8318], ["O", "2i", 0.2119, 0.1733, 0.7566], ["O", "2i", 0.3105, 0.9081, 0.9041], ["O", "2i", 0.3405, 0.3079, 0.0782], ["O", "2i", 0.3694, 0.6108, 0.3042], ["O", "2i", 0.4486, 0.9726, 0.6374], ["O", "2i", 0.4851, 0.6274, 0.6505]]}}, "notes_on_the_results": {"notes": ["The hull is built from a list of measured and predicted phases of these elements, in the same method. Most of those were relaxed by a learned potential and then loosely by DFT, which in a few left the potential's cell as it was. Unlike the crystal, the competing phases and elements weren't searched for opposed orders of spins that no one atom holds, which could lower some of them.", "Through its 6 to 8 O, each Bi shares a face with 0 to 1 Bi, edges with 3 to 6 Bi and 0 to 2 P, and corners with 1 to 3 Bi and 2 to 5 P. Through its 4 O, P1 shares corners with 8 Bi. Through its 4 O, P2 shares edges with 2 Bi, and corners with 5 Bi.", "The relaxed crystal is itself among the listed phases, one built by analogy with a form of PbBi₆P₄O₂₀.", "Each spin is spread over several atoms or lies between them. The spin density's absolute value adds up to 1.08 μB per formula unit, and the moments within atomic spheres, without their signs, to 0.38. The state that counts as parallel spins has a net moment of 1.00 μB per formula unit.", "Where a spin is spread over several atoms, as here, the gap in r²SCAN was typically about half of HSE06's in our tests.", "Another opposed order of its spins, which wasn't relaxed, may lie as low, and would have somewhat different moments and bands."]}, "run_times": {"relaxation_and_ground_state": ["The learned potential PET-MAD, first guess at the structure, which DFT may not use (31 atoms): 25 s on 4 vCPUs (AMD EPYC).", "r²SCAN single point, 11 runs: from 12 s (31 atoms, 60 k-points, light settings) to 2.3 min (62 atoms, 50 k-points, spin-polarised) on 16 vCPUs, summing to 12 min.", "r²SCAN single point, 24 runs (spin-polarised, light settings): from 23 s to 1.8 min (both of those: 62 atoms, 9 k-points) on 4 vCPUs (Intel Xeon), summing to 23 min.", "r²SCAN relaxation (31 atoms, 100 k-points, 9 steps): 64 s on 16 vCPUs (AMD EPYC).", "r²SCAN single point, 18 runs: from 9 s (31 atoms, 36 k-points, light settings) to 63 s (31 atoms, 210 k-points, spin-polarised) on 16 vCPUs, summing to 6.7 min.", "r²SCAN relaxation, 3 runs (31 atoms): from 25 s (100 k-points, 2 steps) to 3.3 min (60 k-points, spin-polarised, 8 steps) on 16 vCPUs, summing to 4.3 min.", "r²SCAN single point with band energies, 3 runs (62 atoms, spin-polarised): from 2.0 min (18 k-points, bands at 13 k-points) to 4.7 min (50 k-points, bands at 21 k-points) on 16 vCPUs (Intel Xeon), summing to 11 min.", "r²SCAN+SOC single point with band energies (62 atoms, 18 k-points, bands at 13 k-points): 30 min on 16 vCPUs (Intel Xeon).", "Together these used 19 vCPU-hours."]}}